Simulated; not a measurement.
{"formula": "YZrRh", "space_group": "Pnma", "property": "relaxed structure and formation energy", "method": {"name": "r²SCAN", "program": "dft", "known_error": "On alloys and other crystals with few anions or none in our tests, it missed measured formation enthalpies by 0.05 eV per atom and volumes by 1.5% on average. Its competing phases and elements may have used any of our builds. Put on one zero, their energies agreed within 0.13 meV per atom in nine of ten, but about one magnetic run in fifty ended in another state."}, "notes": ["A learned potential took the relaxation's first steps, and DFT finished it. No distortion of lower symmetry was looked for, except any that an order of spins or orbitals brings, so the crystal may be unstable against one.", "The hull is built from a list of measured and predicted phases of these elements, in the same method. Most of those were relaxed by a learned potential and then loosely by DFT, which in a few left the potential's cell as it was.", "In our tests the cohesive energies of 22 transition metals missed by 0.4 eV per atom on average, and a compound carries its elements' errors in proportion.", "The states at the Fermi level are averaged over about 0.1 eV.", "The formation energy is relative to hcp Y (ferromagnetic in r²SCAN, unlike the real metal; the moments lower that metal by about 40 meV per Y atom), ω-Zr (lower in r²SCAN than its usual form) and fcc Rh.", "Our list of phases has no other structure of this formula, so none was compared."], "values": {"formation_energy_eV_per_atom": -0.666, "energy_above_hull_meV_per_atom": 0, "cohesive_energy_eV_per_atom": 5.75, "band_gap_eV": 0.0, "states_at_fermi_level_per_eV_per_atom": 0.89, "unenhanced_sommerfeld_coefficient_mJ_per_K2_per_mol_of_atoms": 2.09, "density_g_per_cm3": 7.0, "volume_Å3_per_atom": 22.38, "magnetic_order": "none", "dimensions_of_bonding": 3, "is_polar": false, "nearest_neighbours_Å": {"Zr–Rh": 2.58, "Y–Rh": 2.81}, "neighbours": {"Y": "5 Rh (1 at 2.81, 2 at 3.17 and 2 at 3.39 Å) and 6 Zr at 3.26 to 3.44 Å", "Zr": "4 Rh (1 at 2.58, 2 at 2.76 and 1 at 2.92 Å), 6 Y at 3.26 to 3.44 Å and 2 Zr at 3.32 Å", "Rh": "4 Zr (1 at 2.58, 2 at 2.76 and 1 at 2.92 Å) and 5 Y (1 at 2.81, 2 at 3.17 and 2 at 3.39 Å)"}, "shortest_distances_of_other_pairs_Å": {"Y–Y": 3.71}, "lowest_mixture_of_other_formulas": [{"formula": "Y5Rh3", "space_group": "P4/ncc", "share_of_atoms": 0.533, "formation_energy_eV_per_atom": -0.737, "structure_is_by_analogy": true}, {"formula": "Zr7Rh3", "space_group": "P6_3mc", "share_of_atoms": 0.444, "formation_energy_eV_per_atom": -0.532, "structure_is_from": "Alexandria"}, {"formula": "Zr", "share_of_atoms": 0.022}], "energy_above_that_mixture_meV_per_atom": -36}, "structure": {"cell": {"a": 7.015, "b": 4.646, "c": 8.241}, "sites": [["Y", "4c", 0.0155, 0.25, 0.1772], ["Zr", "4c", 0.1406, 0.25, 0.5799], ["Rh", "4c", 0.2729, 0.25, 0.9157]], "relaxed_in": "r²SCAN", "before_relaxation": {"source": "a guess, made by putting other elements into another crystal's structure, and relaxing or resizing it with learned potentials", "space_group": "Pnma", "cell": {"a": 7.067, "b": 4.674, "c": 8.143}, "sites": [["Y", "4c", 0.017, 0.25, 0.1757], ["Zr", "4c", 0.1429, 0.25, 0.5818], ["Rh", "4c", 0.2766, 0.25, 0.9117]]}}, "notes_on_the_results": {"notes": ["The relaxed crystal is itself among the listed phases, one built by analogy with a form of YRhGe.", "No lower state came from starting with parallel or opposed spins."]}, "run_times": {"relaxation_and_ground_state": ["The learned potential PET-MAD, first guess at the structure, which DFT may not use (12 atoms): 11 s on 4 vCPUs (AMD EPYC).", "r²SCAN single point, 15 runs (12 atoms): from 15 s (144 k-points, light settings) to 48 s (144 k-points, spin-polarised, light settings) on 4 vCPUs (AMD EPYC), summing to 8.2 min.", "r²SCAN single point, 3 runs (spin-polarised, light settings): from 11 s (12 atoms, 144 k-points) to 36 s (24 atoms, 72 k-points) on 16 vCPUs (AMD EPYC), summing to 75 s.", "r²SCAN relaxation (12 atoms, 144 k-points, 6 steps): 16 s on 16 vCPUs (AMD EPYC).", "r²SCAN single point with band energies (12 atoms, 168 k-points, bands at 170 k-points): 14 s on 16 vCPUs (AMD EPYC).", "Together these used 61 vCPU-minutes."]}}